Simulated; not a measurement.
{"formula": "MnPd7Sb2Te2", "space_group": "I4/mmm", "property": "electric field gradients and quadrupole couplings", "method": {"name": "r²SCAN", "program": "our DFT code", "known_error": "In our tests on 74 crystals, none a known magnet or with a U, 83 quadrupole couplings lay typically 10% from the measured ones, but small ones can be far off, and in four salts with nearly degenerate d orbitals Fe's Mössbauer splittings were mostly 1.6 to 3 times too large."}, "notes": ["The gradients are for atoms at rest. Vzz is the tensor's principal value of largest size. A coupling is the size of eQVzz/h, for the isotope's tabulated quadrupole moment Q (Stone, IAEA, INDC(NDS)-0833, 2021). A site's number counts its element's sites in the structure's order.", "Spin–orbit coupling is left out, which can move the gradients at and beside Sb and Te. In our tests it moved some heavy elements' by next to nothing, and Bi's in Bi₂Se₃ by over half.", "The gradients are those of the magnetic state, whose order, uneven filling of the orbitals or slight distortion can give a site a gradient or an asymmetry that the structure's symmetry forbids. Where it makes a site's atoms differ, the largest is given. An NQR line leaves out the hyperfine field of that order, which would split it.", "The remaining notes are on the crystal's structure and ground state.", "r²SCAN can give a metal moments that are too large, or that the real one lacks, and can choose the wrong order."], "caution": "Some of these results are doubtful; see the notes after them.", "structure": {"cell": {"a": 3.956, "c": 30.863}, "sites": [["Mn", "2a", 0, 0, 0], ["Pd", "2b", 0, 0, 0.5], ["Pd", "4e", 0, 0, 0.2969], ["Pd", "8g", 0, 0.5, 0.0633], ["Sb", "4e", 0, 0, 0.3815], ["Te", "4e", 0, 0, 0.209]], "relaxed_in": "r²SCAN", "starting_structure": "a calculated one from the Alexandria database"}, "values": {"sites": {"Mn": {"Vzz_1e21_V_per_m2": null}, "Pd1": {"Vzz_1e21_V_per_m2": -5.39, "asymmetry": 0.0, "isotope": "105Pd", "quadrupole_coupling_size_MHz": 86.0, "highest_NQR_line_MHz": 25.8}, "Pd2": {"Vzz_1e21_V_per_m2": -1.72, "asymmetry": 0.0, "isotope": "105Pd", "quadrupole_coupling_size_MHz": 27.4, "highest_NQR_line_MHz": 8.22}, "Pd3": {"Vzz_1e21_V_per_m2": 3.45, "asymmetry": 0.11, "isotope": "105Pd", "quadrupole_coupling_size_MHz": 55.1, "highest_NQR_line_MHz": 16.5}, "Sb": {"Vzz_1e21_V_per_m2": -17.1, "asymmetry": 0.0, "Vzz_axis": "along c (towards a neighbouring Pd)", "isotope": "121Sb", "quadrupole_coupling_size_MHz": 225, "highest_NQR_line_MHz": 67.5}, "Te": {"Vzz_1e21_V_per_m2": -13.2, "asymmetry": 0.0}}}, "ground_state": {"method": "r²SCAN", "program": "our DFT code", "energy_above_hull_meV_per_atom": 93, "magnetic_order": "ferromagnetic", "kind_of_order_is_decided_in_this_method": false}, "notes_on_the_results": {"notes": ["In 10²¹ V/m², Vzz comes out as +0.01 (asymmetry 0.00) at Mn. That isn't given as a value, since it changes much with the k-points.", "By Löwdin's projections, Sb's p orbital along the axis of Vzz holds 1.17 electrons, and the two across it 1.02 each on average. These counts move charge from anions to cations, so they compare only between sites with like neighbours, and to about 0.03 electron. In our tests an imbalance of under 0.2 electron followed the gradient poorly.", "The gradient at Pd1, Pd2 and Pd3 is what is left of large parts that cancel. In our repeats of gradients over 0.3 × 10²¹ V/m² that passed our other checks, our DFT code's and VASP's sizes differed by over a quarter at 3 of 36 sites of Pd and 12 of 55 of Pt.", "At Pd1, Pd2, Pd3 and Te, a coarser mesh of k-points may change the gradient by up to a quarter, or by 0.04 × 10²¹ V/m² where it is small.", "The remaining notes are on the crystal's structure and ground state.", "The magnetic order is undecided, since the lowest states are too close to rank with confidence."]}, "run_times": {"this_property": ["Our DFT code, r²SCAN single point with electric field gradients, 2 runs (12 atoms, spin-polarised): 42 s (400 k-points) and 96 s (1,024 k-points) on 16 vCPUs (Intel Xeon).", "Our DFT code, r²SCAN single point (12 atoms, 400 k-points, spin-polarised): 39 s on 16 vCPUs (Intel Xeon).", "Together these used 47 vCPU-minutes."]}}